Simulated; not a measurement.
{"property": "adsorption energy", "adsorbate": "SiH3(NSi2H6)", "adsorbate_name": "trisilylamine", "adsorbate_formula": "H9NSi3", "surface": "a free monolayer of WS₂", "series": ["Adsorption of the monoaminosilanes on a free monolayer of WS₂, changing the amino group", "Adsorption of SiH3(NSi2H6) on layered materials, changing the material"], "definition": "The energy of the slab with one adsorbate, less those of the relaxed clean slab and the free adsorbate, so that a negative one means binding. It has no zero-point, thermal or spin–orbit term.", "method": "Plane-wave PAW DFT, with a dipole correction and Gaussian smearing of 0.01 eV, extrapolated to none. r²SCAN+rVV10 relaxed the slabs at a cutoff of 570 eV with a shifted 2×2 mesh. rev-vdW-DF2, RPBE-D3, HSE06-D3 and ωB97M-V are self-consistent single points on those structures, at 510 eV (570 for ωB97M-V). D3 is the dftd3 library's, with zero damping for RPBE and Becke–Johnson damping for HSE06. The free adsorbate is in a box, at Γ, relaxed from a conformer that the learned potential OrbMol chose. The DFT code's cutoffs are the middle of a smooth edge, and its single points have its search for lower electronic states. The slab's runs have no spin, and that with the adsorbate was tested for a magnetic state.", "slab": "The sheet has the bulk crystal's lattice, and one atom is held so that it can't drift. Its cell has 32 S and 16 W, and one adsorbate on one side, which is 0.72 per nm².", "search": "The learned potential PET-MAD with D3 and another learned potential proposed poses from 240 starts and 48 further moves. DFT took a few steps in 10 trials, and went on to relax 4. The search was for the whole molecule, and didn't look for its reactions, whose products may lie much lower. Starts were put in contact, so a barrier may lie between the gas and a structure here.", "known_errors": "Against 9 measured energies of hydrocarbons, N₂ and CO on graphite or graphene, r²SCAN+rVV10 passed our check. It missed them by 0.01 eV on average (3% of their mean), and changes between like cases by 0.02 eV (7%). The other methods' errors in the energies were 6% in rev-vdW-DF2 and 6% in RPBE-D3. None of those adsorbates had Si, so this case counts as unchecked. In 76 adsorptions of molecules on silicon and, less often, its oxide and nitride, mostly weak ones, the mean differences from our values corrected to CCSD(T) were 8% (0.05 eV) for r²SCAN+rVV10, 10% for rev-vdW-DF2, 12% for ωB97M-V, 15% for RPBE-D3 and 17% for HSE06-D3. In 70 random cases, two searches that were at least as thorough as this one differed by over 0.05 eV in five (by up to 1.2 eV, or about 50%), and in a sixth only one of them found a minimum with the molecule whole. So a lower structure is missed in a few per cent or more. In 25 cases, 1.3 to 2 times the area moved the energy by 0.02 eV on average (1%), and 0.19 at most. In 27 cases on nine crystalline faces, a slab half as thick again moved it by 0.01 eV on average (1%) and 0.08 at most, but on rutile TiO₂(110) the thickness moved it by up to 0.3 eV (12%).", "adsorption_energy_eV": {"r²SCAN+rVV10": -0.45, "rev-vdW-DF2": -0.48, "RPBE-D3": -0.6, "HSE06-D3": -0.84, "ωB97M-V": -0.61}, "agreement": "The 5 functionals agree on the sign. They span 0.39 eV, or 87% of r²SCAN+rVV10's value.", "in_r²SCAN+rVV10": {"geometry": {"about": "A bond here is a distance within 0.4 Å of the sum of two covalent radii, or 0.3 Å with H.", "binding": "No atom of it is within bonding distance of the surface, and it has no ordinary hydrogen bond.", "pair_that_comes_nearest_to_a_bond_ang": {"adsorbate Si to surface S": 3.92}, "height_of_its_lowest_N_over_the_outermost_S_ang": 3.34, "largest_move_in_the_slab_but_for_H_ang": {"S": 0.01}, "shortest_distance_to_its_periodic_images_ang": 7.52}, "parts_of_the_energy_eV": {"straining_the_slab": 0.0, "straining_the_adsorbate": 0.05, "joining_the_two_in_those_shapes": -0.5}, "rVV10's_term_within_the_whole_eV": -0.38, "bader_charges_e": {"net_on_the_adsorbate's_atoms": 0.01}, "dipole_of_the_free_adsorbate_debye": 0.01, "shift_of_the_vacuum_level_on_adsorption_eV": -0.02, "structure": {"about": "In Å, from the slab's nearest atom, with z along the outward normal.", "cell_ang": [[12.682, 0.0, 0.0], [-6.341, 10.983, 0.0], [0.0, 0.0, 24.0]], "adsorbate": ["Si -1.50 -0.96 3.49", "H -2.58 -1.74 2.83", "H -1.36 0.37 2.85", "H -1.88 -0.75 4.91", "Si 1.50 -0.95 3.49", "N 0.00 -1.82 3.35", "Si 0.00 -3.56 3.50", "H 1.88 -0.73 4.91", "H 2.58 -1.74 2.85", "H 1.36 0.37 2.83", "H -1.22 -4.10 2.85", "H 1.22 -4.10 2.84", "H 0.01 -3.99 4.92"], "nearest_atoms_of_the_slab": ["S 0.00 0.00 0.00", "S -1.58 -2.74 0.00", "S 1.58 -2.74 0.00", "S 3.17 0.01 0.00", "S -3.17 0.01 0.00", "S 0.00 -5.49 0.00", "S 1.59 2.75 0.01", "S -4.75 -2.74 0.01", "S 3.17 -5.49 0.01", "S 4.75 -2.74 0.01", "S -1.59 2.75 0.01", "S -3.17 -5.49 0.01"]}}, "orbital_levels_from_the_vacuum_eV": {"about": "A thin slab's edges differ from a thick crystal's, and may be those of either face. An empty level within 1.2 eV of the vacuum is left out.", "r²SCAN+rVV10": {"clean_slab_over_the_whole_zone": {"highest_filled": -5.95, "lowest_empty": -3.98}, "free_adsorbate": {"highest_filled": -6.68}, "clean_slab_on_the_mesh": {"highest_filled": -6.01, "lowest_empty": -3.9}, "with_the_adsorbate_on_the_mesh": {"highest_filled": -5.98, "lowest_empty": -3.88, "shares_of_those_on_the_adsorbate": [0.01, 0.0]}}, "HSE06": {"clean_slab_over_the_whole_zone": {"highest_filled": -6.12, "lowest_empty": -3.79}, "free_adsorbate": {"highest_filled": -7.3}, "clean_slab_on_the_mesh": {"highest_filled": -6.19, "lowest_empty": -3.69}, "with_the_adsorbate_on_the_mesh": {"highest_filled": -6.19, "lowest_empty": -3.69, "shares_of_those_on_the_adsorbate": [0.0, 0.0]}}}, "runs_below": "They are those on the slab with its adsorbate, and any that ran out of memory. The references' had like inputs, and are left out with their warnings. The first steps were stopped after six on purpose, which the DFT code can call a failure.", "run_times": ["relaxations with a learned potential, and not DFT (61 atoms): 29 s on one shared H100.", "search for poses with the learned potential PET-MAD-S 1.6.0 and D3 (61 atoms): 583 s on 16 vCPUs (Intel Xeon).", "r²SCAN+rVV10 first steps from several poses in the DFT code, 3 runs (61 atoms): 381 to 1,195 s each on 8 vCPUs (AMD EPYC, Intel Xeon).", "r²SCAN+rVV10 relaxation, 2 runs (61 atoms): 57 to 71 s each on 8 vCPUs (AMD EPYC, Intel Xeon).", "r²SCAN+rVV10 single point, 2 runs (61 atoms): 424 to 478 s each on 8 vCPUs (Intel Xeon).", "rev-vdW-DF2 and RPBE single points (61 atoms): 149 s on 8 vCPUs (Intel Xeon).", "HSE06 single point (61 atoms): 859 s on 8 vCPUs (AMD EPYC).", "run in the DFT code that needed more memory: 1,872 s on 8 vCPUs (Intel Xeon).", "ωB97M-V single point (61 atoms): 1,219 s on 16 vCPUs (AMD EPYC)."]}